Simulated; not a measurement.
{"material": "amorphous LaYO₃ on monolayer WS₂", "family": "amorphous insulators on monolayer channels", "design": {"channel": "WS2", "host": "Y", "guest": "La", "share": 0.5, "nitrogen": 0}, "what": "one periodic stack of amorphous LaYO₃ and monolayer WS₂, with two interfaces", "formula": "La21W12Y21H8O67S24", "method": "A stack is periodic, with one perfect trigonal prismatic sheet of 12 formula units between the two faces of a film of the insulator. The film was melted and quenched alone by the learned potential PET-MAD, with every mass set to 25 u, and four hydrogens on each face, which extra anions balance (two H₂O in an oxide). Restraints kept it within 21 Å, the anions apart, and each hydrogen on an anion near its face. That potential, with D3's dispersion, laid the sheet on the film and set the stack's height. Then r²SCAN+rVV10 relaxed its atoms for up to about eight steps at Γ, and r²SCAN at one other k-point lined up the sheet and the film's middle by the potentials at their atoms. The insulator's edges are medians over 6 cells of the glass alone, which PET-MAD quenched and r²SCAN relaxed. They are from PBE0 with 1/ε∞ of exact exchange, in one snapshot of PET-MAD's zero-point and 300 K vibrations. The sheet is cut from the 2H crystal, as r²SCAN+rVV10 relaxes that. Its edges are the free sheet's in HSE06, each moved as spin–orbit coupling moves r²SCAN's. The code is our DFT code, but for the crystal, the spin–orbit shifts and the glass's ε∞, which are VASP's.", "check_against_measurements": {"summary": "This method failed its check, against 20 barriers for holes by photoemission on MoS₂ and WS₂ of one or more layers. A change of insulator was 1.31 eV off (root mean square), where 0.5 was allowed and predicting no change gives 1.28. The values were 1.0 eV off, and the worst, one each of TiO₂ and ZnO, 2.5 eV. Three changes of channel on silica were 0.95 eV off, against 0.57. Six conduction edges by internal photoemission were from 0.4 eV too low to 1.4 eV too high. These figures are from before hydrogen was tethered to the anions in the melt. The channel's gap, which the barrier for electrons subtracts, is unchecked, as are the density, the permittivity and the bonds.", "properties": {}}, "caveats": ["The barriers rest on the dipoles of the film's faces, which the potential and the assumed amount of hydrogen set, and the standard errors leave that out. The potential feels no long-range field, and nothing keeps a film unpolarised. So a stack's barriers are for the film's middle, between faces whose own can differ by 2 eV. An insulator that is grown on a sheet may meet it quite differently, and its screening of the sheet's gap isn't included.", "A stack has a gap if r²SCAN gives it over 0.3 eV at its one k-point. The others are averaged in, and the mean is unsound if they are the majority.", "By our own rule, a cell is partly crystallised if its cations' strongest Bragg peak is over half a perfect crystal's. Glassy ones have 0.15 to 0.4 of it, and some lie between.", "The hybrid's gaps of these glasses can miss those of real films by about 2 eV either way. Silica's is 9.9 eV against a measured 8.9 (Afanas'ev and Stesmans, 2000).", "The quick quench leaves defects in some films, such as molecules of water, or silicon with under four anions."], "against_photoemission": "This very pair wasn't compared. In the check's Y₂O₃ on monolayer WS₂, the barrier for holes is 1.40 eV below one group's measured value. This design may miss by another amount.", "this_stack": {"electron_barrier_ev": 3.532, "hole_barrier_ev": -0.236, "r2scan_gap_at_one_k_point_ev": 0.947}, "mean_of_all_stacks": {"electron_barrier_ev": 3.255, "hole_barrier_ev": 0.04, "percent_with_a_gap": 100.0}, "partly_crystallised": false, "strongest_bragg_peak_of_the_cations": 0.401, "closest_pair_across_without_hydrogen": {"atoms": "S–O", "angstrom": 2.94}, "hydrogens_on_no_anion": 0, "quench_ps": 15.0, "structure_from_learned_potential": {"lattice_angstrom": [[10.97, 0.0, 0.0], [-5.485, 9.5, 0.0], [0.0, 0.0, 24.208]], "sites_fractional": [["W", 0.1654, 0.6533, 0.0656], ["S", 0.8323, 0.32, 0.0009], ["S", 0.8342, 0.3236, 0.1291], ["W", 0.3346, 0.9886, 0.0685], ["S", 0.9994, 0.6554, 0.0014], ["S", 0.9998, 0.6546, 0.1297], ["W", 0.1682, 0.1564, 0.0682], ["S", 0.8352, 0.8234, 0.002], ["S", 0.834, 0.8216, 0.1313], ["W", 0.3336, 0.4886, 0.0666], ["S", 0.0015, 0.1539, 0.0021], ["S", 0.9992, 0.156, 0.1314], ["W", 0.5021, 0.8219, 0.0667], ["S", 0.1676, 0.4876, 0.0011], ["S", 0.1642, 0.4876, 0.13], ["W", 0.5005, 0.3217, 0.0679], ["S", 0.169, 0.9907, 0.0044], ["S", 0.1665, 0.9872, 0.1327], ["W", 0.668, 0.6554, 0.0663], ["S", 0.3342, 0.3212, 0.003], ["S", 0.3349, 0.3242, 0.1326], ["W", 0.8335, 0.9883, 0.0669], ["S", 0.5008, 0.6546, 0.0018], ["S", 0.5021, 0.6558, 0.1305], ["W", 0.6667, 0.1535, 0.0671], ["S", 0.3348, 0.8221, 0.0031], ["S", 0.3324, 0.8182, 0.1304], ["W", 0.8327, 0.4886, 0.0655], ["S", 0.5, 0.1537, 0.0039], ["S", 0.502, 0.156, 0.1326], ["W", 0.0003, 0.822, 0.0667], ["S", 0.6642, 0.486, 0.0022], ["S", 0.6689, 0.4905, 0.1311], ["W", 0.0004, 0.3214, 0.0656], ["S", 0.6674, 0.9884, 0.0021], ["S", 0.6675, 0.9883, 0.132], ["O", 0.4271, 0.9441, 0.2496], ["La", 0.8858, 0.7112, 0.6969], ["Y", 0.1449, 0.1672, 0.5147], ["Y", 0.1736, 0.0088, 0.635], ["Y", 0.0819, 0.4755, 0.285], ["O", 0.311, 0.9292, 0.6688], ["O", 0.5731, 0.3883, 0.589], ["Y", 0.5812, 0.865, 0.8148], ["O", 0.5224, 0.7095, 0.5146], ["O", 0.7145, 0.6072, 0.5085], ["O", 0.7399, 0.8345, 0.4321], ["La", 0.1607, 0.8498, 0.5087], ["O", 0.2789, 0.0866, 0.5529], ["La", 0.227, 0.6827, 0.4013], ["O", 0.053, 0.965, 0.7192], ["O", 0.0447, 0.1152, 0.6063], ["O", 0.5225, 0.33, 0.4514], ["La", 0.7859, 0.4442, 0.4258], ["Y", 0.0927, 0.2908, 0.3945], ["O", 0.3261, 0.5581, 0.243], ["O", 0.5136, 0.5712, 0.3287], ["O", 0.8037, 0.4927, 0.6564], ["O", 0.4162, 0.5075, 0.65], ["La", 0.2985, 0.9552, 0.8923], ["O", 0.7094, 0.7132, 0.6196], ["La", 0.6774, 0.0077, 0.4086], ["O", 0.2774, 0.3847, 0.5509], ["O", 0.0701, 0.6403, 0.7202], ["Y", 0.3826, 0.1328, 0.4045], ["O", 0.2672, 0.7305, 0.5481], ["O", 0.0186, 0.4526, 0.3705], ["O", 0.8008, 0.1589, 0.6543], ["O", 0.5822, 0.1016, 0.5825], ["O", 0.8726, 0.6725, 0.7943], ["O", 0.353, 0.691, 0.7276], ["O", 0.2454, 0.744, 0.8379], ["O", 0.622, 0.2494, 0.7141], ["O", 0.128, 0.3172, 0.7284], ["La", 0.2258, 0.6875, 0.6424], ["O", 0.422, 0.0019, 0.4751], ["Y", 0.4955, 0.8892, 0.5405], ["O", 0.4536, 0.2097, 0.8889], ["O", 0.0075, 0.9359, 0.4942], ["Y", 0.5398, 0.3806, 0.6803], ["O", 0.6579, 0.9997, 0.3108], ["O", 0.1535, 0.3227, 0.3078], ["O", 0.9076, 0.0798, 0.3696], ["O", 0.1979, 0.1675, 0.424], ["La", 0.8981, 0.2034, 0.8588], ["O", 0.8726, 0.2721, 0.2537], ["O", 0.4759, 0.7847, 0.3858], ["O", 0.2977, 0.0307, 0.8018], ["La", 0.1887, 0.8846, 0.29], ["La", 0.8619, 0.0248, 0.2748], ["O", 0.7244, 0.3807, 0.8455], ["O", 0.6133, 0.4106, 0.2678], ["O", 0.7529, 0.6504, 0.8881], ["La", 0.9187, 0.8857, 0.8405], ["O", 0.0508, 0.1308, 0.8222], ["O", 0.9626, 0.6152, 0.2633], ["La", 0.9747, 0.6036, 0.862], ["O", 0.8192, 0.1908, 0.7749], ["Y", 0.1986, 0.3336, 0.6402], ["La", 0.1439, 0.4894, 0.5162], ["O", 0.9744, 0.8873, 0.299], ["Y", 0.514, 0.2165, 0.5301], ["Y", 0.2304, 0.1737, 0.764], ["O", 0.0189, 0.6131, 0.4776], ["Y", 0.4911, 0.7679, 0.2944], ["O", 0.6335, 0.2083, 0.3787], ["O", 0.1886, 0.8877, 0.3869], ["O", 0.3056, 0.2147, 0.6764], ["O", 0.7204, 0.0119, 0.5138], ["O", 0.7232, 0.8685, 0.7473], ["O", 0.0659, 0.8371, 0.8908], ["La", 0.9064, 0.0763, 0.7148], ["O", 0.0631, 0.436, 0.6146], ["La", 0.9597, 0.8984, 0.3971], ["O", 0.7891, 0.6269, 0.378], ["Y", 0.6231, 0.5373, 0.8116], ["La", 0.6063, 0.192, 0.286], ["Y", 0.5592, 0.7118, 0.6864], ["O", 0.0019, 0.2551, 0.4911], ["O", 0.5552, 0.0289, 0.8701], ["La", 0.8875, 0.3768, 0.7052], ["O", 0.6453, 0.5798, 0.7247], ["Y", 0.8231, 0.1999, 0.5624], ["O", 0.367, 0.1414, 0.3128], ["La", 0.5453, 0.6119, 0.4248], ["La", 0.7883, 0.8451, 0.5342], ["O", 0.773, 0.3491, 0.5218], ["Y", 0.5451, 0.1816, 0.7994], ["Y", 0.5549, 0.0428, 0.6699], ["O", 0.5035, 0.8358, 0.6299], ["O", 0.2385, 0.6991, 0.3101], ["O", 0.0332, 0.774, 0.6005], ["O", 0.6924, 0.7925, 0.2605], ["Y", 0.7504, 0.6361, 0.2911], ["Y", 0.8175, 0.5424, 0.5677], ["O", 0.4872, 0.6319, 0.8234], ["O", 0.0462, 0.4416, 0.8472], ["O", 0.7666, 0.9554, 0.8674], ["La", 0.2509, 0.5272, 0.7952], ["Y", 0.506, 0.5379, 0.5654], ["O", 0.5031, 0.9749, 0.7606], ["O", 0.2655, 0.5006, 0.4336], ["O", 0.4549, 0.3298, 0.78], ["La", 0.3818, 0.3727, 0.2811], ["Y", 0.2676, 0.8431, 0.7563], ["H", 0.9492, 0.6074, 0.2237], ["H", 0.3346, 0.5739, 0.2039], ["H", 0.423, 0.9317, 0.2102], ["H", 0.8643, 0.2847, 0.2147], ["H", 0.4093, 0.2664, 0.8892], ["H", 0.5975, 0.041, 0.9061], ["H", 0.7095, 0.6538, 0.9219], ["H", 0.6673, 0.3513, 0.879]]}, "structure_after_r2scan": {"lattice_angstrom": [[10.97, 0.0, 0.0], [-5.485, 9.5, 0.0], [0.0, 0.0, 24.208]], "sites_fractional": [["W", 0.1622, 0.6303, 0.0631], ["S", 0.8292, 0.2966, 0.9983], ["S", 0.8304, 0.3006, 0.1268], ["W", 0.3315, 0.9663, 0.0659], ["S", 0.9968, 0.6336, 0.998], ["S", 0.9961, 0.6302, 0.1277], ["W", 0.1651, 0.1342, 0.0663], ["S", 0.8332, 0.8019, 0.9997], ["S", 0.8309, 0.7979, 0.13], ["W", 0.3309, 0.4663, 0.0646], ["S", 0.9982, 0.1308, 1.0], ["S", 0.9966, 0.134, 0.1301], ["W", 0.499, 0.7994, 0.0648], ["S", 0.1647, 0.4647, 0.9985], ["S", 0.1613, 0.4646, 0.1285], ["W", 0.498, 0.3002, 0.0649], ["S", 0.1645, 0.9685, 0.0021], ["S", 0.1636, 0.9648, 0.1308], ["W", 0.6659, 0.6328, 0.0638], ["S", 0.3306, 0.299, 0.0003], ["S", 0.3327, 0.302, 0.1306], ["W", 0.8307, 0.9653, 0.0654], ["S", 0.4977, 0.6328, 0.9994], ["S", 0.5006, 0.633, 0.1289], ["W", 0.663, 0.1304, 0.0646], ["S", 0.3319, 0.7996, 0.0001], ["S", 0.3285, 0.7949, 0.1286], ["W", 0.8295, 0.4661, 0.0624], ["S", 0.4973, 0.1325, 0.0007], ["S", 0.4991, 0.1343, 0.1302], ["W", 0.9971, 0.7989, 0.0645], ["S", 0.6614, 0.4644, 0.9983], ["S", 0.6665, 0.4673, 0.1289], ["W", 0.9976, 0.2989, 0.0635], ["S", 0.6649, 0.9649, 0.9999], ["S", 0.6639, 0.9654, 0.1305], ["O", 0.4284, 0.9523, 0.2466], ["La", 0.8746, 0.7187, 0.6983], ["Y", 0.1489, 0.175, 0.5156], ["Y", 0.1718, 0.0155, 0.635], ["Y", 0.0881, 0.488, 0.2886], ["O", 0.309, 0.9358, 0.67], ["O", 0.5749, 0.3952, 0.5905], ["Y", 0.5683, 0.8649, 0.8168], ["O", 0.5272, 0.7164, 0.5152], ["O", 0.7182, 0.6133, 0.5105], ["O", 0.7466, 0.8463, 0.4336], ["La", 0.1653, 0.8584, 0.509], ["O", 0.2825, 0.0938, 0.5536], ["La", 0.2435, 0.6971, 0.4038], ["O", 0.0521, 0.971, 0.7174], ["O", 0.045, 0.1228, 0.6045], ["O", 0.5239, 0.3376, 0.453], ["La", 0.7917, 0.4552, 0.4287], ["Y", 0.0999, 0.3005, 0.3964], ["O", 0.3289, 0.5692, 0.2412], ["O", 0.5251, 0.5871, 0.3268], ["O", 0.8126, 0.5061, 0.6567], ["O", 0.4138, 0.513, 0.6501], ["La", 0.3, 0.9567, 0.8907], ["O", 0.7115, 0.727, 0.6229], ["La", 0.6832, 0.0186, 0.411], ["O", 0.2786, 0.3914, 0.5517], ["O", 0.0632, 0.6328, 0.7397], ["Y", 0.3878, 0.1406, 0.4061], ["O", 0.2701, 0.7356, 0.5477], ["O", 0.0274, 0.4645, 0.3736], ["O", 0.7997, 0.1615, 0.6556], ["O", 0.5848, 0.1072, 0.5828], ["O", 0.8554, 0.6859, 0.7957], ["O", 0.3501, 0.6984, 0.7262], ["O", 0.2699, 0.7612, 0.8383], ["O", 0.6203, 0.2561, 0.7143], ["O", 0.1222, 0.3186, 0.7283], ["La", 0.2225, 0.6982, 0.6409], ["O", 0.426, 0.0075, 0.475], ["Y", 0.4984, 0.8948, 0.5408], ["O", 0.4505, 0.2167, 0.8911], ["O", 0.0118, 0.943, 0.4964], ["Y", 0.5338, 0.3832, 0.6807], ["O", 0.6612, 0.0103, 0.3104], ["O", 0.1591, 0.3336, 0.3084], ["O", 0.9128, 0.0914, 0.3701], ["O", 0.1985, 0.1703, 0.4247], ["La", 0.8955, 0.21, 0.8589], ["O", 0.88, 0.2882, 0.2542], ["O", 0.4846, 0.7949, 0.3862], ["O", 0.297, 0.0343, 0.8033], ["La", 0.1916, 0.8918, 0.2925], ["La", 0.87, 0.0403, 0.2776], ["O", 0.7316, 0.3911, 0.8446], ["O", 0.6196, 0.4249, 0.2639], ["O", 0.7254, 0.6484, 0.8931], ["La", 0.9032, 0.883, 0.848], ["O", 0.0352, 0.124, 0.8202], ["O", 0.9715, 0.6246, 0.263], ["La", 0.9901, 0.6118, 0.8436], ["O", 0.8101, 0.1995, 0.7774], ["Y", 0.196, 0.3395, 0.6404], ["La", 0.1439, 0.4946, 0.5158], ["O", 0.9775, 0.8946, 0.2998], ["Y", 0.5182, 0.2247, 0.5316], ["Y", 0.2245, 0.1725, 0.7645], ["O", 0.0092, 0.6157, 0.4851], ["Y", 0.4981, 0.7792, 0.2948], ["O", 0.635, 0.2155, 0.3797], ["O", 0.1943, 0.8965, 0.3885], ["O", 0.3019, 0.2202, 0.6775], ["O", 0.7237, 0.0194, 0.5147], ["O", 0.7166, 0.8695, 0.7518], ["O", 0.0612, 0.8259, 0.8904], ["La", 0.9005, 0.0768, 0.7184], ["O", 0.0604, 0.4432, 0.6145], ["La", 0.9663, 0.9105, 0.3992], ["O", 0.7911, 0.6351, 0.3792], ["Y", 0.6159, 0.5409, 0.8124], ["La", 0.6093, 0.199, 0.2882], ["Y", 0.554, 0.7175, 0.6874], ["O", 0.0058, 0.2612, 0.4901], ["O", 0.5572, 0.0379, 0.8722], ["La", 0.8871, 0.3814, 0.7048], ["O", 0.6344, 0.5807, 0.725], ["Y", 0.8263, 0.2055, 0.5637], ["O", 0.3734, 0.1525, 0.3134], ["La", 0.5544, 0.6214, 0.4262], ["La", 0.7917, 0.8525, 0.5357], ["O", 0.7741, 0.3529, 0.5231], ["Y", 0.5524, 0.189, 0.8], ["Y", 0.5553, 0.0499, 0.6698], ["O", 0.4972, 0.8402, 0.6301], ["O", 0.2474, 0.7111, 0.3123], ["O", 0.0413, 0.779, 0.6032], ["O", 0.6995, 0.8072, 0.2565], ["Y", 0.7541, 0.6502, 0.2924], ["Y", 0.8301, 0.5519, 0.5671], ["O", 0.4809, 0.6333, 0.8236], ["O", 0.058, 0.4448, 0.8521], ["O", 0.7512, 0.9569, 0.8751], ["La", 0.25, 0.5273, 0.7918], ["Y", 0.5076, 0.5436, 0.5666], ["O", 0.505, 0.9823, 0.7604], ["O", 0.274, 0.5077, 0.4338], ["O", 0.4486, 0.3297, 0.7837], ["La", 0.3884, 0.3839, 0.2825], ["Y", 0.2718, 0.8512, 0.756], ["H", 0.9311, 0.5886, 0.2272], ["H", 0.337, 0.5966, 0.2031], ["H", 0.4242, 0.9401, 0.2072], ["H", 0.8667, 0.3079, 0.2166], ["H", 0.4091, 0.2677, 0.8746], ["H", 0.6145, 0.0342, 0.9018], ["H", 0.6643, 0.6592, 0.9185], ["H", 0.6817, 0.3721, 0.8796]]}, "definitions": "The barrier for holes is the channel's valence edge less the insulator's, and that for electrons is the insulator's conduction edge less the channel's. By our own rule, the glass's valence edge passes over one filled level for every 20 anions, which in oxides usually puts it 0.2 to 0.7 eV under the highest, and with nitrogen can put it further. Its conduction edge passes over up to as many empty levels that are spread over fewer than ten atoms.", "run_times": ["r²SCAN and HSE06 on the channel in our DFT code, 2 runs (3 to 12 atoms): 22 to 28 s each on 16 vCPUs (AMD EPYC, Intel Xeon).", "melt, quench and vibrations of the glass with PET-MAD, 6 runs (95 atoms): 1,310 to 1,797 s each on 4 vCPUs (AMD EPYC).", "r²SCAN relaxation of the glass in our DFT code, 6 runs (95 atoms): 314 to 618 s each on 16 vCPUs (AMD EPYC, Intel Xeon).", "levels of the glass in our DFT code, once with HSE06 and twice with dielectric-dependent PBE0, 6 runs (95 atoms): 247 to 301 s each on 16 vCPUs (AMD EPYC).", "melt and quench of the film with PET-MAD, 16 runs (117 atoms): 1,186 to 2,096 s each on 4 vCPUs (AMD EPYC).", "relaxation of the sheet on the film with PET-MAD and D3, 16 runs (153 atoms): 379 to 645 s each on 4 vCPUs (AMD EPYC).", "r²SCAN+rVV10 relaxation of the stack in our DFT code, 16 runs (153 atoms): 76 to 275 s each on 16 vCPUs (AMD EPYC, Intel Xeon)."]}